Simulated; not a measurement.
{"formula": "V5Si3", "space_group": "P6_3/mcm", "property": "dilute substitutional solute", "of": {"solute": "As"}, "method": {"name": "r²SCAN supercell, relaxed in a fixed cell and corrected for its strain", "program": "dft", "known_error": "In pure non-magnetic metals, plain r²SCAN missed 22 measured heats of solution by 0.13 eV on average and up to 0.5, 32 changes of volume by 0.6 Å³ and up to 3.8, with transition metals' the worst, and 18 bindings with a vacancy by 0.07 eV and up to 0.2, and all three heats at saturation were 0.3 to 0.7 eV too high; no compound was checked; no magnet was checked in this functional."}, "notes": ["One atom of As took the place of one of Si or V in a ferrimagnetic supercell of 96 atoms that repeats every 9.6 Å, and the atoms were relaxed in the fixed cell. Each of three unlike sites was calculated.", "An element's sites are numbered in the order in which the structure lists them.", "The remaining notes are on the crystal's structure and ground state.", "A real form can lie above another if it is made at high pressure or temperature. DFT can also misrank two forms, as r²SCAN puts rutile above anatase, and hcp Co above bcc.", "r²SCAN can give a metal moments that are too large, or that the real one lacks, and can choose the wrong order."], "caution": "The crystal's structure or ground state is in some doubt; see the notes after the results.", "structure": {"cell": {"a": 7.106, "c": 4.802}, "sites": [["V", "4d", "1/3", "2/3", 0], ["V", "6g", 0.2463, 0, 0.25], ["Si", "6g", 0.6047, 0, 0.25]], "relaxed_in": "r²SCAN", "starting_structure": "a calculated one from the Materials Project"}, "values": {"replaces": "Si", "heat_of_solution_from_its_element_eV": -0.76, "chemical_potential_of_the_replaced_atom_for_that_heat_from_its_element_eV": -0.92, "heat_of_solution_at_saturation_eV": 0.22, "change_of_volume_Å3_per_solute_atom": 2.0}, "ground_state": {"method": "r²SCAN", "program": "dft", "energy_above_hull_meV_per_atom": 45, "magnetic_order": "ferrimagnetic", "kind_of_order_is_decided_in_this_method": false}, "notes_on_the_results": {"notes": ["Its heat of solution on Si is −0.76 eV, counted from black As (space group Cmce, not its usual form), so dissolving it gives off heat. That is for the growth of the host that favours the solute most, with a chemical potential, counted from the element at 0 K, of −0.92 eV for Si, in equilibrium with solid V₃Si from the Materials Project. The heat would be 0.80 eV on V2 and 2.57 eV on V1, in the growth that favours each. So those differences needn't be site preferences. The As prefers the site of Si to that of V2 by 1.78 eV where the host is grown poorest in Si, and the site of Si to that of V2 by 1.18 eV where it is poorest in V. At saturation the heat on Si is 0.22 eV, with chemical potentials, counted from the elements at 0 K, of −0.93 eV for As and −0.87 eV for Si, in equilibrium with solid V₄As₃ from the Materials Project and solid V₆SiAs from OQMD. That heat depends on how stable solid V₆SiAs really is, for which only a predicted structure was used. The higher the heat at saturation, the less dissolves.", "With the As on Si, relaxing moves the nearest atoms: 9 V by 0.02 Å outwards on average; 2 Si by 0.06 Å outwards. The As ends 0.06 Å off the site, and as nearest neighbours has 9 V at 2.46 to 2.63 Å and 2 Si at 2.92 Å. By the cell's stress and the host's bulk modulus, each atom of As would swell the crystal by 2.0 Å³, or 15% of a mean atom's volume. The As has next to no moment. It leaves the crystal's net moment as it is.", "On V1 the As would change the volume by +2.9 Å³, and has 2 V at 2.32 Å and 6 Si at 2.59 Å.", "With the As on V2, a check fails. It changes the moments of atoms over 5.2 Å away by up to 0.4 μB, so the supercell has left the crystal's magnetic state. That bears only on a much dearer site's figure.", "No site between the atoms was calculated. Each cell was relaxed again after the As had been pushed 0.3 Å off its place, so that no symmetry could hold it. That lowered the cell's energy by 0.53 eV for the lone As on V2, and the results above are for that form. A lower form may still have been missed. Zero-point motion and the entropy of vibrations are left out.", "The remaining notes are on the crystal's structure and ground state.", "The crystal lies 45 meV per atom above another structure of this formula, a measured one (COD 1539602) in space group I4/mcm.", "The magnetic order is undecided, since the lowest states are too close to rank with confidence."]}, "run_times": {"this_property": ["Choice of a supercell: 2 s on 16 vCPUs (AMD EPYC).", "r²SCAN single point (16 atoms, 900 k-points, spin-polarised): 22 s on 16 vCPUs (AMD EPYC).", "r²SCAN single point, 5 runs (spin-polarised): from 17 s (16 atoms, 900 k-points) to 9.2 min (96 atoms, 150 k-points) on 16 vCPUs (AMD EPYC), summing to 25 min.", "r²SCAN single point (96 atoms, 150 k-points, spin-polarised): 23 min on 32 vCPUs (Intel Xeon).", "r²SCAN relaxation in a fixed cell, 10 runs (96 atoms, 3×3×3 k-mesh, spin-polarised): from 2.7 min (4 steps) to 20 min (12 steps) on 16 vCPUs (AMD EPYC), summing to 66 min.", "Together these used 37 vCPU-hours.", "Its runs, timed or not, include those on the perfect crystal, but not any shared ones behind its elements' energies and its competing phases."]}}